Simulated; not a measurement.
{"formula": "RbFe2F6", "space_group": "Pnma", "property": "relaxed structure and formation energy", "method": {"name": "r²SCAN+U (U = 2.5 eV on Fe)", "program": "dft", "known_error": "On oxides and halides with a U in our tests, it missed measured formation enthalpies by 0.03 eV per atom and volumes by 1% on average. Its competing phases and elements may have used any of our builds. Put on one zero, their energies agreed within 0.13 meV per atom in nine of ten, but about one magnetic run in fifty ended in another state."}, "notes": ["A learned potential took the relaxation's first steps, and DFT finished it. No distortion of lower symmetry was looked for, except any that an order of spins or orbitals brings, so the crystal may be unstable against one.", "The hull is built from a list of measured and predicted phases of these elements, in the same method. Most of those were relaxed by a learned potential and then loosely by DFT, which in a few left the potential's cell as it was.", "The energies of the metals with a U, and of O₂, F₂ and Cl₂, each have a shift that is fitted to measured formation enthalpies.", "In our tests on fluorides of Cr and Co, the method favoured the metal's higher valence by about 0.2 eV per metal atom, which bears on the energy above the hull.", "A label such as Fe1 counts that element's sites, in the structure's order.", "The formation energy is relative to bcc Rb, Fe's fitted energy and F₂'s fitted energy.", "In our tests on five chlorides and bromides, the gap in r²SCAN with a U was up to 1.5 eV too narrow. We have tested no fluoride, whose gap may be several eV too narrow.", "r²SCAN+U can choose the wrong magnetic order, or give one to a crystal that really has none."], "caution": "Some of these results are doubtful; see the notes after them.", "values": {"formation_energy_eV_per_atom": -2.747, "energy_above_hull_meV_per_atom": 0, "band_gap_eV": 0.89, "gap_is_direct": true, "least_direct_gap_eV": 0.89, "density_g_per_cm3": 3.9, "volume_Å3_per_atom": 14.71, "magnetic_order": "antiferromagnetic", "kind_of_order_is_decided_in_this_method": true, "net_moment_μB_per_formula_unit": 0.0, "dimensions_of_bonding": 3, "is_polar": false, "nearest_neighbours_Å": {"Fe–F": 1.92, "Rb–F": 2.9}, "neighbours": {"Rb": "11 F at 2.90 to 3.53 Å [2 more F at 3.78 Å]", "Fe1": "6 F (2 at 1.92, 2 at 1.93 and 2 at 1.96 Å) [FeF₆ octahedron]", "Fe2": "6 F at 1.96 to 2.14 Å [FeF₆ octahedron, angles 81 to 114°]", "F1 and F3": "2 Fe at 1.92 to 2.14 Å (125 to 145° apart) and 2 Rb at 3.01 to 3.53 Å", "F2": "2 Fe at 1.96 and 2.01 Å (124° apart) and 1 Rb at 2.90 Å", "F4": "2 Fe at 1.93 and 2.12 Å (129° apart) and 2 Rb at 3.01 Å"}, "shortest_distances_of_other_pairs_Å": {"Fe–Fe": 3.51, "Rb–Fe": 3.82}, "lowest_mixture_of_other_formulas": [{"formula": "RbFeF4", "space_group": "Pbcm", "share_of_atoms": 0.667, "formation_energy_eV_per_atom": -2.836, "structure_is_from": "the Materials Project"}, {"formula": "FeF2", "space_group": "P4_2/mnm", "share_of_atoms": 0.333, "formation_energy_eV_per_atom": -2.537, "structure_is_from": "the Materials Project"}], "energy_above_that_mixture_meV_per_atom": -10}, "measured": ["Measured at an unlisted temperature: a = 7.018 Å, b = 7.450 Å and c = 10.177 Å (Kim et al., Chemical Science, 2011; COD 1515134). The relaxed volume is 0.5% smaller. In the measured cell, the relaxed fractional coordinates put every atom within 0.06 Å of its measured place.", "The measured magnetic order is antiferromagnetic, at low temperature (quoted by Liu et al., Journal of Physics Condensed Matter, 2017).", "The measured Néel temperature is 16 K, from the magnetic susceptibility, on a powder (Kim, thesis, 2014).", "The measured Weiss temperature is −272 K, from the magnetic susceptibility, on a powder (Kim, thesis, 2014).", "A real order can be non-collinear, or repeat over a longer distance than any of the few arrangements that are calculated.", "Measured: volume 14.78 Å³/atom (296 K, diffraction)."], "structure": {"cell": {"a": 6.973, "b": 7.469, "c": 10.166}, "sites": [["Rb", "4c", 0.0061, 0.25, 0.3786], ["Fe", "4a", 0, 0, 0], ["Fe", "4c", 0.2005, 0.25, 0.7299], ["F", "4c", 0.0682, 0.25, 0.0343], ["F", "4c", 0.4309, 0.25, 0.8404], ["F", "8d", 0.1212, 0.0094, 0.8302], ["F", "8d", 0.2429, 0.5644, 0.0776]], "relaxed_in": "r²SCAN+U (U = 2.5 eV on Fe)", "before_relaxation": {"source": "a measured one from the Crystallography Open Database", "space_group": "Pnma", "cell": {"a": 7.018, "b": 7.45, "c": 10.177}, "sites": [["Rb", "4c", 0.008, 0.25, 0.378], ["Fe", "4a", 0, 0, 0], ["Fe", "4c", 0.2033, 0.25, 0.7315], ["F", "4c", 0.0641, 0.25, 0.035], ["F", "4c", 0.4358, 0.25, 0.8384], ["F", "8d", 0.1263, 0.0104, 0.8339], ["F", "8d", 0.2364, 0.5633, 0.0812]]}}, "notes_on_the_results": {"notes": ["Through its 6 F, each Fe shares corners with 6 Fe (Fe–F–Fe 124 to 145°). That count leaves out Rb.", "Another structure of this formula, one built by analogy with a form of CsFe₂F₆, in space group I4_1/amd, lies 33 meV per atom above the crystal.", "The relaxed crystal is itself among the listed phases, one from the Materials Project, and the Materials Project or the COD lists a sample in its space group.", "Occupations of the d shells' natural orbitals, out of 1 for each spin, with U = 2.5 eV on Fe: Fe1, majority 0.99 × 5 and minority 0.22, 0.19, 0.09, 0.08 × 2; Fe2, majority 1.00 × 3, 0.99 × 2 and minority 0.98, 0.10, 0.06, 0.03 × 2.", "The electrons with a U may settle in several states, and this is the lowest that a search found in this cell.", "The band gap is direct, at the zone-boundary point k = (0, 0.5, 0.5). Here k is in the reciprocal axes of the conventional cell."]}, "run_times": {"relaxation_and_ground_state": ["The learned potential PET-OMat, first guess at the structure, which DFT may not use (36 atoms): 10 s on 4 vCPUs (AMD EPYC).", "r²SCAN+U single point, 45 runs (spin-polarised): from 15 s (36 atoms, 24 k-points) to 79 s (36 atoms, 72 k-points) on 16 vCPUs (AMD EPYC), summing to 26 min.", "r²SCAN+U single point, 3 runs (36 atoms, light settings): from 42 s to 54 s (both of those: 12 k-points, spin-polarised) on 4 vCPUs (AMD EPYC), summing to 2.4 min.", "r²SCAN+U search for the lowest filling of the orbitals, 2 runs (36 atoms, spin-polarised, light settings): 71 s (8 k-points) and 7.4 min (4 k-points) on 4 vCPUs (AMD EPYC).", "r²SCAN+U relaxation, 3 runs (36 atoms, 36 k-points, spin-polarised): from 51 s to 2.7 min (both of those: 8 steps) on 16 vCPUs (AMD EPYC), summing to 4.9 min.", "r²SCAN+U single point with band energies, 2 runs (36 atoms, 72 k-points, spin-polarised): 82 s (bands at 36 k-points) and 1.9 min (bands at 97 k-points) on 16 vCPUs (AMD EPYC).", "Together these used 9.8 vCPU-hours."]}}